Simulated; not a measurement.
{"formula": "Sr5GeSb2", "space_group": "Pnma", "property": "Bader charges", "method": {"name": "r²SCAN+rVV10, with Bader's analysis of the density", "program": "our DFT code", "known_error": "In our tests on over 100 crystals, our DFT code's and VASP's mean charges of an element differed by 0.01 e in the median, and by about 0.3 e at most, in perchlorates, where our DFT code's match a calculation with all the electrons."}, "notes": ["Sites are numbered by element in the order of the structure's list, and are given only where an element's atoms differ by 0.05 e or more.", "A Bader charge is not an oxidation state: in a salt it's usually smaller, and in an alloy it also counts how the atoms share the space.", "Our own script averages the atoms' charges, and gives any maximum of the density on a bond between two like atoms of a non-metal or metalloid to those atoms.", "The values leave out spin–orbit coupling.", "The remaining notes are on the crystal's structure and ground state.", "Without spin–orbit coupling, a narrow gap in r²SCAN+rVV10 of a compound of Sb, Te, Hg or Tl can be too wide as well as too narrow."], "values": {"mean_charges_e": {"Sr": 1.33, "Ge": -2.44, "Sb": -2.1}, "charges_of_unlike_sites_e": {"Sr1": 1.32, "Sr2": 1.35, "Sr3": 1.36, "Sr4": 1.3}, "mean_basin_volumes_Å3": {"Sr": 23.0, "Ge": 52.6, "Sb": 58.2}}, "structure": {"cell": {"a": 13.579, "b": 9.879, "c": 8.472}, "sites": [["Sr", "4c", 0.0002, 0.25, 0.0511], ["Sr", "4c", 0.1941, 0.25, 0.6571], ["Sr", "4c", 0.285, 0.25, 0.1794], ["Sr", "8d", 0.0838, 0.5248, 0.3306], ["Ge", "4c", 0.0064, 0.25, 0.4468], ["Sb", "8d", 0.1695, 0.0047, 0.9527]], "relaxed_in": "r²SCAN+rVV10", "starting_structure": "a calculated one from the Alexandria database"}, "ground_state": {"method": "r²SCAN+rVV10", "program": "our DFT code", "energy_above_hull_meV_per_atom": 0, "magnetic_order": "none"}, "run_times": {"this_property": ["Our DFT code, r²SCAN+rVV10 single point with Bader charges (32 atoms, 36 k-points): 59 s on 16 vCPUs (AMD EPYC)."]}}